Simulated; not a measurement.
{"title": "Selective deposition: the packing of a layer of pyridine on bare cubic TaN(100), distorted", "series": [{"series": "Selective deposition: a layer of pyridine on each surface", "what_changes": "the surface"}, {"series": "Selective deposition: a layer of each inhibitor on bare cubic TaN(100), distorted", "what_changes": "the inhibitor"}], "layer": "a layer of C₅H₄N from pyridine, held by C–Ta and N–Ta bonds", "equation": "pyridine → C₅H₄N* + ½ H₂", "notation": "A star marks what is bound to the surface.", "method": {"slab": "The slab was cut from the bulk crystal, with 3 atomic layers. The lowest is held at the bulk's places. The best arrangements from annealing with the learned potential PET-MAD-S were at most 0.01 eV lower in DFT. For this record DFT relaxed all but the 32 held atoms of the slab's 96 (Ta₄₈N₄₈), in a periodic cell of 12.41 by 12.41 Å at 90° (1.54 nm²) that is 22.5 Å high.", "dft": "Plane-wave PAW DFT, with a cutoff of 510 eV (around which the plane waves fade out), a 3×3 mesh of k-points centred on Γ, Gaussian smearing of 0.2 eV and a dipole correction. Each gas is one molecule in a box, at the same cutoff. Structures were converged on r²SCAN+rVV10's own forces, nearly always to 0.04 eV/Å, and to 0.1 unless a doubt says otherwise, by our optimiser, in which a learned potential only chooses the next point. Each energy is then a single point with a search for lower electronic states, magnetic ones included. The values in optB88-vdW, rev-vdW-DF2 and RPBE are such single points on r²SCAN+rVV10's structures, and not those methods' own minima or saddles. RPBE has no dispersion term, so can put a state that dispersion binds, as it does a large adsorbed molecule, far too high.", "form": "Its form is the product of a first reaction on the clean face: scission of one of its C–H bonds on the face's metal atoms. Our rule on r²SCAN+rVV10's rates picked it as the likeliest to last, of the forms that were calculated. The hydrogen that it leaves on the face is taken to go as H₂, with no barrier calculated. The fragment may well go on to lose more, which this layer leaves out.", "search": "Molecules were added one at a time, from 885 starts in all, which the potential PET-MAD (PET-MAD-S 1.6, learned from r²SCAN without spin), with D3(BJ) added, relaxed and ranked. The molecules could change their sites, and evenly spaced starts were tried too. That potential would flatten this face, so its forces on the face's atoms were shifted to vanish at DFT's structure. The best were also annealed from 450 K with a second learned potential. At each listed coverage DFT took a few steps from the best few of each search, and relaxed the lowest. A lower packing may exist.", "lower_forms": "In r²SCAN+rVV10, the search for a precursor's reactions on this layer found the cell with 8 molecules 0.18 eV lower. DFT relaxed each such form, in which molecules or protons have moved. The energies below are the lowest forms', but the structures, their other properties and the run times are the first search's. RPBE wasn't run on all those forms, so some energies lack it."}, "known_errors": ["This method's transition states missed our check against measurements: r²SCAN+rVV10 put 18 of 19, mostly of small molecules on silicon and metals, lower against the gas than experiments do, and was off by 0.38 eV on average (76% of their mean size, or 3.7 decades in a rate at 250 °C), and rev-vdW-DF2 by 0.30 eV (59%). A second check judged r²SCAN+rVV10's mean errors by pass marks that we fixed beforehand. Its measurements are mostly of small molecules, and its desorptions mostly of weakly bound ones, near 200 K. The 55 free-energy barriers to desorption from metals were 22% off, mostly too high, which passes, but is no better than guessing one value for all (rev-vdW-DF2 was 30% off, mostly too low, and misses). Without Au and Ag r²SCAN+rVV10's error is 32%, which would miss. The 31 on bare oxides and graphite were 18% off, which passes (rev-vdW-DF2 was 29% off, and misses). The 20 prefactors of desorption were 1.5 decades off, mostly too high, which only just passes, but is no better than guessing one value for all. The 16 free-energy barriers to a first reaction on metals were 26% off, mostly too low, which misses (rev-vdW-DF2 was 26% off, mostly too low, and misses). The 14 free-energy barriers to a layer's decomposition on metals were 51% off, mostly too high, which misses, and is no better than guessing one value for all (rev-vdW-DF2 was 50% off, and misses). The worst was four times too high, in a perfect layer that left its fragments no free site, and 3 more layers gave no value. The 10 chances that a precursor reacts at a collision were 4.2 decades off, too high in 8, which misses, and is no better than guessing one value for all (rev-vdW-DF2 was 4.0 decades off, too high in 8, and misses). About half of those references are our estimates from the dose that saturates a face, whereas the calculation is for its best site. The 12 chances that H₂ or CH₄ reacts at a collision with a metal were 1.6 decades off, too high in 12, which passes (rev-vdW-DF2 was 1.0 decades off, too high in 10, and passes). The 43 full layers' densities were 27% off, which misses. On metals the outcome was right for 42 of 43 molecules that react on heating, and 18 of 27 that leave whole, which misses. Another 5 of its slowest cases hadn't ended. No rate was checked for a precursor of Mo, Ru or Hf, on a native oxide, or for any precursor on a layer.", "Of 30 random early layers that were searched again, twice as hard and from another seed, 28 (nine on conductors) were compared in r²SCAN+rVV10, as the other two had since been given another form. The full layer's count changed in 10 (36%), by one molecule in seven and by two in three, so its density is rough. At the same coverage the mean energy of adding moved by 0.05 eV on average (4% of its mean size), either way. The first molecule's moved by over 0.1 eV in five, and by 0.69 eV (32%) at most.", "Real cubic TaN has vacancies. This perfect, thin slab distorts, which lifts one top N in four and lowers the energy by about 0.17 eV for each top Ta. That pattern is this cell's, not a measured one, and an adsorbate can change it.", "Every molecule takes one form, that of the first on the clean face, and counts only if it lies about as close to the face as that. Later reactions, such as further bonds to the face or cross-links, are left out, as are the barriers to adding each molecule. The cell holds a whole number of molecules, so the density comes in steps of 0.65 per nm². A real layer has disorder and gaps that so small a cell can't show.", "Energies are electronic ones, extrapolated to no smearing, with no zero-point, thermal or entropy terms and no spin–orbit coupling. They hold for this slab and coverage, and the slab's size wasn't varied for this case.", "These are calculated steps on ideal slabs, and no forecast of whether or where a film grows, even where the methods agree. A rule that we built on such steps called 22 of 50 published cases of selective deposition rightly (44%), where always saying “no selectivity” gets 25.", "The TaN(100) slab isn't in its lowest form. The values here count from the slab as it was prepared, unless they say otherwise. We didn't test whether a state has taken a lower form.", "Our TaN(100) has only three planes, which may be too few. "], "doubts": ["Some of these results are doubtful; see the notes after them."], "coverages": {"about": "An energy of adding is the equation's, for each molecule that was added since the row before, and is negative where that is favourable. Heights are those of each molecule's top atom above the clean face's four highest heavy atoms. The hidden share and the widest opening (a circle's diameter) are of the molecules' van der Waals spheres, seen from straight above. The spacing is the mean distance to the nearest molecule's foot. Charges are Bader's, for each molecule's largest fragment. All but the energies are r²SCAN+rVV10's.", "in_order": [{"molecules": 0, "per_nm2": 0.0, "dipole_e_Å": 0.33, "cell's_moment_muB": 0.1, "work_function_eV": 3.34}, {"molecules": 1, "per_nm2": 0.6, "energy_of_adding_eV": {"r²SCAN+rVV10": -2.0, "rev-vdW-DF2": -1.81, "optB88-vdW": -1.91, "RPBE": -0.92}, "bonds_to_the_face": {"C–Ta": {"for_each_molecule": 1.0, "mean_Å": 2.22}, "N–Ta": {"for_each_molecule": 1.0, "mean_Å": 2.2}}, "heights_Å": [4.9], "spacing_Å": 12.4, "hidden_share": 0.14, "widest_opening_Å": 12.0, "charge_e": -0.65, "dipole_e_Å": 0.58, "cell's_moment_muB": 0.9, "work_function_eV": 3.06}, {"molecules": 2, "per_nm2": 1.3, "bonds_to_the_face": {"C–Ta": {"for_each_molecule": 1.0, "mean_Å": 2.22}, "N–Ta": {"for_each_molecule": 1.0, "mean_Å": 2.2}}, "heights_Å": [4.9, 4.9], "spacing_Å": 4.4, "hidden_share": 0.27, "widest_opening_Å": 8.2, "charge_e": -0.66, "dipole_e_Å": 0.73, "cell's_moment_muB": 0.0, "work_function_eV": 2.85}, {"molecules": 3, "per_nm2": 1.9, "bonds_to_the_face": {"C–Ta": {"for_each_molecule": 1.0, "mean_Å": 2.24}, "N–Ta": {"for_each_molecule": 1.0, "mean_Å": 2.22}}, "heights_Å": [4.8, 4.8, 4.9], "spacing_Å": 3.2, "hidden_share": 0.42, "widest_opening_Å": 6.8, "charge_e": -0.64, "dipole_e_Å": 0.93, "cell's_moment_muB": 0.5, "work_function_eV": 2.62}, {"molecules": 4, "per_nm2": 2.6, "bonds_to_the_face": {"C–Ta": {"for_each_molecule": 1.0, "mean_Å": 2.23}, "N–Ta": {"for_each_molecule": 1.0, "mean_Å": 2.22}}, "heights_Å": [4.8, 4.8, 4.9, 4.9], "spacing_Å": 3.7, "hidden_share": 0.56, "widest_opening_Å": 5.5, "charge_e": -0.64, "dipole_e_Å": 0.85, "cell's_moment_muB": 0.4, "work_function_eV": 2.55}, {"molecules": 5, "per_nm2": 3.2, "bonds_to_the_face": {"C–Ta": {"for_each_molecule": 1.0, "mean_Å": 2.23}, "N–Ta": {"for_each_molecule": 1.0, "mean_Å": 2.22}}, "heights_Å": [4.8, 4.8, 4.9, 4.9, 4.9], "spacing_Å": 3.7, "hidden_share": 0.68, "widest_opening_Å": 3.8, "charge_e": -0.65, "dipole_e_Å": 0.87, "cell's_moment_muB": 0.2, "work_function_eV": 2.45}, {"molecules": 6, "per_nm2": 3.9, "bonds_to_the_face": {"C–Ta": {"for_each_molecule": 1.0, "mean_Å": 2.23}, "N–Ta": {"for_each_molecule": 1.0, "mean_Å": 2.21}}, "heights_Å": [4.8, 4.8, 4.9, 4.9, 4.9, 4.9], "spacing_Å": 3.9, "hidden_share": 0.81, "widest_opening_Å": 2.0, "charge_e": -0.66, "dipole_e_Å": 0.98, "cell's_moment_muB": 0.5, "work_function_eV": 2.33}, {"molecules": 7, "per_nm2": 4.5, "bonds_to_the_face": {"C–Ta": {"for_each_molecule": 1.0, "mean_Å": 2.24}, "N–Ta": {"for_each_molecule": 1.0, "mean_Å": 2.21}}, "heights_Å": [4.7, 4.8, 4.9, 4.9, 4.9, 5.0, 5.0], "spacing_Å": 3.8, "hidden_share": 0.9, "widest_opening_Å": 2.0, "charge_e": -0.66, "dipole_e_Å": 0.93, "cell's_moment_muB": 1.0, "work_function_eV": 2.3}, {"molecules": 8, "per_nm2": 5.2, "is": "the full layer", "energy_of_adding": "In r²SCAN+rVV10 it's -1.22 eV between the first search's packings, and -1.41 between the lowest forms found. What lowered one of the two cells may lower the other too, so it probably lies between those.", "bonds_to_the_face": {"C–Ta": {"for_each_molecule": 1.0, "mean_Å": 2.23}, "N–Ta": {"for_each_molecule": 1.0, "mean_Å": 2.22}}, "heights_Å": [4.8, 4.8, 4.8, 4.9, 4.9, 4.9, 5.0, 5.0], "spacing_Å": 3.7, "hidden_share": 0.97, "widest_opening_Å": 0.8, "charge_e": -0.66, "dipole_e_Å": 0.91, "work_function_eV": 2.23}, {"molecules": 9, "per_nm2": 5.8, "is": "one more than the full layer", "bonds_to_the_face": {"C–Ta": {"for_each_molecule": 1.0, "mean_Å": 2.24}, "N–Ta": {"for_each_molecule": 1.0, "mean_Å": 2.17}}, "heights_Å": [4.7, 4.8, 4.9, 5.0, 5.1, 5.1, 5.2, 5.2, 5.2], "spacing_Å": 3.4, "hidden_share": 0.99, "widest_opening_Å": 0.4, "charge_e": -0.68, "dipole_e_Å": 0.94, "cell's_moment_muB": 0.5, "work_function_eV": 2.2}]}, "full_layer": {"criterion": "By our own criterion the layer is full once further molecules would each gain over 1.5 eV less than the first, on average. That is, roughly and within bounds of our own, how much more weakly a molecule could bind and still be taken up and stay at 200 °C.", "molecules": 8, "per_nm2": 5.2, "count_by_each_method_among_the_listed_coverages": {"r²SCAN+rVV10": 8, "rev-vdW-DF2": 8, "optB88-vdW": 8}}, "values": [{"quantity": "the energy of adding the first molecule", "eV": {"r²SCAN+rVV10": -2.0, "rev-vdW-DF2": -1.81, "optB88-vdW": -1.91, "RPBE": -0.92}, "agreement": "The slab's 3 methods with dispersion agree on the sign, and span 0.19 eV, or 9% of r²SCAN+rVV10's value. RPBE, without dispersion, has the same sign as r²SCAN+rVV10."}, {"quantity": "the mean energy of adding a molecule, up to the full layer", "eV": {"r²SCAN+rVV10": -1.84, "rev-vdW-DF2": -1.67, "optB88-vdW": -1.83}, "agreement": "The slab's 3 methods with dispersion agree on the sign, and span 0.17 eV, or 9% of r²SCAN+rVV10's value."}], "notes": ["optB88-vdW's values are less sure, since the program warned of the cell with 1 molecule, the cell with 2 molecules, the cell with 3 molecules, the cell with 4 molecules, the cell with 5 molecules, the cell with 6 molecules, the cell with 7 molecules, the cell with 8 molecules, the cell with 9 molecules and the layer with a hole (density in vacuum).", "In optB88-vdW the atoms' moments differ much from r²SCAN+rVV10's in the clean slab, the cell with 1 molecule, the cell with 2 molecules, the cell with 3 molecules, the cell with 4 molecules, the cell with 5 molecules, the cell with 6 molecules, the cell with 7 molecules and the layer with a hole.", "rev-vdW-DF2's values are less sure, since the program warned of the cell with 1 molecule, the cell with 2 molecules, the cell with 3 molecules, the cell with 4 molecules, the cell with 5 molecules, the cell with 6 molecules, the cell with 7 molecules, the cell with 8 molecules, the cell with 9 molecules and the layer with a hole (density in vacuum).", "In rev-vdW-DF2 the atoms' moments differ much from r²SCAN+rVV10's in the clean slab, the cell with 1 molecule, the cell with 2 molecules, the cell with 3 molecules, the cell with 4 molecules, the cell with 5 molecules, the cell with 6 molecules, the cell with 7 molecules and the layer with a hole.", "RPBE's values are less sure, since the program warned of the cell with 1 molecule, the cell with 2 molecules, the cell with 3 molecules, the cell with 4 molecules, the cell with 5 molecules, the cell with 6 molecules, the cell with 7 molecules, the cell with 8 molecules, the cell with 9 molecules and the layer with a hole (density in vacuum).", "In RPBE the atoms' moments differ much from r²SCAN+rVV10's in the clean slab, the cell with 1 molecule, the cell with 2 molecules, the cell with 4 molecules and the cell with 5 molecules."], "structure": {"about": "The full layer as r²SCAN+rVV10 relaxed it, in Å, without the hydrogens on carbon. The vacuum lies along +z.", "cell_in_the_plane": [[12.41, 0.0], [0.0, 12.41]], "molecules": ["C 9.03 4.91 14.81; C 8.24 4.80 13.68; C 8.78 4.71 12.40; N 10.16 4.68 12.32; C 10.93 4.78 13.41; C 10.41 4.91 14.68", "C 8.56 1.78 14.78; C 7.88 1.63 13.58; C 8.55 1.56 12.36; N 9.93 1.63 12.37; C 10.59 1.77 13.52; C 9.95 1.85 14.74", "C 10.04 11.14 14.77; C 10.72 11.03 13.57; C 10.06 10.89 12.35; N 8.68 10.89 12.36; C 8.02 10.98 13.52; C 8.65 11.09 14.74", "C 4.83 3.62 14.89; C 4.95 4.36 13.72; C 4.79 3.80 12.46; N 4.58 2.43 12.41; C 4.35 1.73 13.54; C 4.47 2.28 14.80", "C 4.46 8.63 14.87; C 4.38 7.98 13.65; C 4.56 8.63 12.43; N 4.72 10.01 12.46; C 4.82 10.64 13.64; C 4.72 10.00 14.86", "C 1.45 0.25 14.93; C 1.37 1.07 13.82; C 1.47 0.59 12.51; N 1.62 -0.79 12.39; C 1.78 -1.58 13.46; C 1.70 -1.11 14.75", "C 8.60 7.98 14.77; C 7.90 7.86 13.58; C 8.56 7.76 12.36; N 9.95 7.81 12.36; C 10.61 7.93 13.51; C 9.98 8.02 14.73", "C 1.52 6.42 14.94; C 1.41 7.25 13.83; C 1.51 6.78 12.51; N 1.69 5.41 12.39; C 1.89 4.62 13.45; C 1.80 5.07 14.75"], "atoms_of_the_face_that_they_are_bonded_to": "Ta 4.79 4.60 10.39; Ta 4.66 7.86 10.37; Ta 4.78 10.79 10.36; Ta 4.67 1.67 10.33; Ta 7.81 4.68 10.37; Ta 7.72 7.71 10.32; Ta 7.78 10.89 10.30; Ta 7.71 1.50 10.33; Ta 10.92 4.62 10.28; Ta 10.82 7.80 10.30; Ta 10.91 10.83 10.32; Ta 10.82 1.60 10.31; Ta 1.56 4.75 10.31; Ta 1.44 7.67 10.43; Ta 1.54 10.95 10.31; Ta 1.43 1.46 10.43"}, "notes_on_the_results": {"doubts": ["The program warned of the clean slab (uncompensated moments).", "The program warned of the cell with 1 molecule (density in vacuum).", "The program warned of the cell with 2 molecules (density in vacuum).", "The single point of the cell with 3 molecules lies 0.07 eV below its relaxation's last energy, so the two are in unlike electronic states.", "The program warned of the cell with 3 molecules (density in vacuum).", "The program warned of the cell with 4 molecules (density in vacuum).", "The program warned of the cell with 5 molecules (changed order, density in vacuum).", "The single point of the cell with 6 molecules lies 0.06 eV below its relaxation's last energy, so the two are in unlike electronic states.", "The program warned of the cell with 6 molecules (density in vacuum).", "The program warned of the cell with 7 molecules (density in vacuum).", "The program warned of the cell with 8 molecules (density in vacuum).", "The program warned of the cell with 9 molecules (density in vacuum).", "The metal is weakly magnetic at some coverages and not at others, which may be the functional's or the k-mesh's doing."]}, "run_times": ["search for a layer's packing with the learned potential PET-MAD and D3(BJ), 9 runs (106 to 186 atoms): 359 to 1,173 s each on 32 vCPUs (AMD EPYC).", "r²SCAN+rVV10 relaxation, with the learned potential PET-MAD choosing the steps, 5 runs (96 to 166 atoms): 185 to 1,540 s each on 16 vCPUs (AMD EPYC, Intel Xeon).", "r²SCAN+rVV10 single point, with a search for lower electronic states, 12 runs (96 to 186 atoms): 1,058 to 8,495 s each on 32 vCPUs (AMD EPYC, Intel Xeon).", "anneals by molecular dynamics, and relaxations with a learned potential, and not DFT, 9 runs (106 to 186 atoms): 106 to 178 s each on one shared H100.", "r²SCAN+rVV10 start of a relaxation, with the learned potential PET-MAD choosing the steps, 45 runs (106 to 186 atoms): 489 to 3,211 s each on 16 vCPUs (AMD EPYC, Intel Xeon).", "r²SCAN+rVV10 relaxation of a molecule in the DFT code, with the learned potential PET-MAD choosing the steps, 2 runs (2 to 11 atoms): 13 to 25 s each on 8 vCPUs (AMD EPYC).", "r²SCAN+rVV10 single point of a molecule in the DFT code, with a search for lower electronic states, 2 runs (2 to 11 atoms): 14 to 45 s each on 8 vCPUs (AMD EPYC).", "search for a layer's weakest molecule with the learned potential PET-MAD and D3(BJ) (176 atoms): 115 s on 16 vCPUs (Intel Xeon).", "rev-vdW-DF2 single point, with a search for lower electronic states, 10 runs (96 to 186 atoms): 456 to 938 s each on 32 vCPUs (AMD EPYC, Intel Xeon).", "optB88-vdW single point, with a search for lower electronic states, 10 runs (96 to 186 atoms): 365 to 1,413 s each on 32 vCPUs (AMD EPYC, Intel Xeon).", "RPBE single point, with a search for lower electronic states, 10 runs (96 to 186 atoms): 400 to 4,735 s each on 32 vCPUs (AMD EPYC, Intel Xeon).", "rev-vdW-DF2 single point of a molecule in the DFT code, with a search for lower electronic states, 2 runs (2 to 11 atoms): 14 to 37 s each on 8 vCPUs (AMD EPYC).", "optB88-vdW single point of a molecule in the DFT code, with a search for lower electronic states, 2 runs (2 to 11 atoms): 14 to 38 s each on 8 vCPUs (AMD EPYC).", "RPBE single point of a molecule in the DFT code, with a search for lower electronic states, 2 runs (2 to 11 atoms): 7 to 21 s each on 8 vCPUs (AMD EPYC)."]}